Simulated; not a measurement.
{"formula": "Sr2Ga2SiO7", "space_group": "P2_1", "property": "quasiparticle band gap", "method": {"name": "G₀W₀ from r²SCAN, without phonons or spin–orbit coupling, but for the values that name the coupling", "program": "dft", "known_error": "In our tests on 25 oxides such as SnO₂, CaO and LaAlO₃, G₀W₀ from r²SCAN missed 12 measured band gaps by 0.4 eV on average, either way, and lay 0.3 above 13 edges of absorption."}, "notes": ["For the gap with spin–orbit coupling, each band edge is moved as the coupling moves it in r²SCAN.", "Excitons absorb light below this gap: by some tens of meV in a covalent semiconductor, by up to several tenths of an eV in an oxide, and by 1 to 4 eV where molecular ions or separate groups, such as NO₂⁻ or VO₄³⁻, hold them.", "The DFT code gives the quasiparticle levels, and our own scripts extrapolate them in plane waves and k-points and interpolate them onto a denser mesh of k-points.", "Coordinates of k are in the reciprocal axes of the conventional cell."], "caution": "Some of these results are doubtful; see the notes after them.", "values": {"band_gap_eV": 6.36, "gap_type": "indirect", "valence_top_at": "zone-boundary point k = (0.5, 0, 0)", "conduction_bottom_at": "Γ", "least_direct_gap_eV": 6.52, "least_direct_gap_at": "Γ", "numerical_error_eV": 0.08, "quasiparticle_weight_at_valence_top": 0.78, "quasiparticle_weight_at_conduction_bottom": 0.85, "gap_between_the_same_states_in_r²SCAN_eV": 4.18, "gap_between_the_same_states_with_bare_exchange_eV": 13.6, "band_gap_with_spin_orbit_eV": 6.35, "least_direct_gap_with_spin_orbit_eV": 6.52}, "structure": {"cell": {"a": 5.315, "b": 7.971, "c": 7.98, "beta": 90.33}, "sites": [["Sr", "2a", -0.0002, 0, 0.4043], ["Sr", "2a", 0.0168, 0.3218, 0.0779], ["Ga", "2a", 0.4714, 0.5239, 0.893], ["Ga", "2a", 0.4982, 0.6654, 0.2556], ["Si", "2a", 0.4515, 0.8078, 0.6088], ["O", "2a", 0.194, 0.0238, 0.1134], ["O", "2a", 0.2477, 0.3069, 0.3954], ["O", "2a", 0.2985, 0.3342, 0.8189], ["O", "2a", 0.3015, 0.5823, 0.087], ["O", "2a", 0.3097, 0.7487, 0.433], ["O", "2a", 0.3195, 0.9904, 0.6499], ["O", "2a", 0.3288, 0.6826, 0.7486]], "relaxed_in": "r²SCAN", "starting_structure": "a guess, made by putting other elements into another crystal's structure, and relaxing or resizing it with learned potentials"}, "ground_state": {"method": "r²SCAN", "program": "dft", "energy_above_hull_meV_per_atom": 0, "band_gap_eV": 4.18, "magnetic_order": "none"}, "notes_on_the_results": {"notes": ["Those differ slightly, which adds to the error of any difference between the runs, and can by itself fail a check.", "On 16 k-points, with the screening and the empty bands cut off at 100 eV, G₀W₀'s gap is an unconverged 5.93 eV. Extrapolating the mesh, from 8 and 16 points, changes that by −0.01 eV. Extrapolating the basis, by runs with harder PAW files and cutoffs of up to 260 eV on a coarser mesh, and by a remainder that is fitted to higher cutoffs in small cells, changes it by +0.43 eV. The numerical error is about ±0.08 eV, mostly from the basis.", "Spin–orbit coupling changes r²SCAN's gap by under 0.02 eV."]}, "run_times": {"this_property": ["G₀W₀@r²SCAN quasiparticle energies with their ground state, 2 runs (24 atoms, 860 bands, 100 eV screening cutoff): 50 s (2 k-points) and 3.1 min (8 k-points) on 4 vCPUs (Intel Xeon).", "G₀W₀@r²SCAN quasiparticle energies with their ground state (24 atoms, 16 k-points, 860 bands, 100 eV screening cutoff): 83 s on 16 vCPUs (Intel Xeon).", "G₀W₀@r²SCAN quasiparticle energies with their ground state (24 atoms, 2 k-points, 934 bands, 105 eV screening cutoff): 8.3 min on 4 vCPUs (Intel Xeon).", "G₀W₀@r²SCAN quasiparticle energies with their ground state, 2 runs (24 atoms, 2 k-points): 5.3 min (1,735 bands, 165 eV screening cutoff) and 27 min (3,326 bands, 260 eV screening cutoff) on 16 vCPUs (Intel Xeon).", "r²SCAN single point with band energies, 2 runs (24 atoms, 24 k-points): 31 s (bands at 1 k-point) and 32 s (bands at 3 k-points) on 4 vCPUs (Intel Xeon).", "r²SCAN+SOC single point with band energies (24 atoms, 24 k-points, with a search for the band edges over many further k-points): 67 s on 16 vCPUs (Intel Xeon).", "Together these used 10 vCPU-hours."]}}